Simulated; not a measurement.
{"formula": "BaZn2(AsO4)2", "space_group": "P2_1/c", "property": "point defect", "of": {"defect": "O vacancy", "site": ["O", "4e", 0.4383, 0.6381, 0.6206]}, "method": {"name": "HSE06 supercell at one k-point, with the atoms held where r²SCAN left them after a search in PBEsol, and corrected for its size", "program": "VASP 6.6.1, with our DFT code for the band gap and the permittivities, and pydefect 0.10.1 for the correction", "known_error": "Seven anion vacancies' levels were 0.5 eV from measured ones on average."}, "notes": ["Only the nearest neighbours are listed, so longer bonds may be left out.", "The remaining notes are on the crystal's structure and ground state.", "The gap in r²SCAN is typically 20 to 30% too narrow, by our tests."], "caution": "Some of these results are doubtful; see the notes after them.", "structure": {"cell": {"a": 8.831, "b": 10.027, "c": 9.405, "beta": 91.41}, "sites": [["Ba", "4e", 0.2491, 0.0855, 0.1097], ["Zn", "4e", 0.0804, 0.6857, 0.0568], ["Zn", "4e", 0.4291, 0.0758, 0.7194], ["As", "4e", 0.0598, 0.0861, 0.7431], ["As", "4e", 0.4476, 0.7007, 0.067], ["O", "4e", 0.0093, 0.0638, 0.3076], ["O", "4e", 0.06, 0.1958, 0.6081], ["O", "4e", 0.0547, 0.6308, 0.6226], ["O", "4e", 0.2364, 0.08, 0.8174], ["O", "4e", 0.282, 0.6424, 0.0018], ["O", "4e", 0.4195, 0.1942, 0.5594], ["O", "4e", 0.4383, 0.6381, 0.6206], ["O", "4e", 0.4903, 0.1032, 0.2959]], "relaxed_in": "r²SCAN", "starting_structure": "a measured one from the Crystallography Open Database"}, "values": {"host_band_gap_eV": 5.2, "stable_charges": [2, 0], "further_charges_may_be_stable": true, "transition_levels": [{"charges": "+2/0", "above_valence_band_eV": 2.07, "below_conduction_band_eV": 3.12}]}, "ground_state": {"method": "r²SCAN", "program": "our DFT code", "energy_above_hull_meV_per_atom": 0, "magnetic_order": "none"}, "notes_on_the_results": {"notes": ["Charges from +2 to 0 were calculated, in a supercell of 104 atoms whose images lie 12.7 Å apart. There, at one mean-value k-point, away from Γ, VASP relaxed ten defect structures with PBEsol, and then, with r²SCAN, the best at each charge that the defect held. A relaxation stops, often at its first step in the second functional, once it is predicted to gain under 4 meV more in the first or 8 meV in the second, and that gain is counted. One that runs out of steps may have up to 50 meV left. The size correction (after Kumagai and Oba) uses a static permittivity of 7.2 to 7.5 by axis. Of three sites it is on the one that is lowest at a charge of +2, by 0.34 and 0.92 eV in PBEsol. Its other charges were started only there, and on another site its levels may differ. Of the eight sites that O has, only three were calculated.", "VASP then ran HSE06 on three of the defect's structures and on the perfect cell, with the atoms held. Those are the states that were stable in r²SCAN or might become so, and the hybrid hasn't tested any other charge. The valence-band top is the perfect cell's highest level, moved by r²SCAN's step from its k-point to the true top, and the gap of 5.2 eV is HSE06's by our DFT code.", "As the Fermi level rises through the gap, the defect's charge goes from +2 to 0. (+2/0) lies 2.07 eV above the valence-band top and 3.12 eV below the conduction-band bottom. It takes more than one electron at once (negative U), and there the charge +1 lies 0.18 eV higher. No negative state was found to be stable in the gap.", "Counting from the valence-band top, the study from r²SCAN's energies, in the same gap, has (+2/0) at 2.00 eV.", "At a charge of +2, one As atom nearby moves 1.2 Å away from the site, and then has 4 O at 1.65 to 1.89 Å. At a charge of 0, its nearest As (at first 1.70 Å away) moves about 0.3 Å inwards, and its nearest Zn (at first 1.98 Å away) moves about 0.15 Å inwards.", "No run was made at a negative charge, since the search stops where PBEsol shows no level of the defect's own for more electrons, so such a state isn't ruled out.", "HSE06 often makes so wide a gap too narrow, by a few tenths of an eV or, in the widest, by over 2 eV, so levels may lie further from one edge or both than is given, and one just inside the true gap may be missed."]}, "run_times": {"this_property": ["Our DFT code, r²SCAN single point (52 atoms, 16 k-points): 13 s on 16 vCPUs (AMD EPYC).", "Our DFT code, HSE06 single point (52 atoms, 8 k-points): 4.2 min on 32 vCPUs (AMD EPYC).", "Our DFT code, r²SCAN single point with band energies (52 atoms, 24 k-points, bands at 4 k-points): 19 s on 16 vCPUs (AMD EPYC).", "Our DFT code, r²SCAN DFPT Γ-point phonons, permittivity and Born charges with their ground state (52 atoms, 16 k-points, further k-points of its own for the field's response): 4.8 min on 16 vCPUs (AMD EPYC).", "pydefect, finite-size charge corrections, 10 runs: 2 to 3 s each on 4 vCPUs, summing to 24 s.", "Its runs, timed or not, include those on the perfect crystal, and the semilocal search for the defect's structures."]}}